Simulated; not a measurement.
{"fragment": "CH2C(O)CHCC", "formula": "C5H3O", "face": "Rh(100)", "about": "Part of a network of reactions for the thermal atomic layer deposition of Rh on itself. The slab was cut from the crystal at rev-vdW-DF2's lattice (a = 3.811 Å), and is 7.6 Å thick, with its lowest 60% of atoms held. In rev-vdW-DF2 its surface energy is 14% above that of the lowest face that was tried, (111). In rev-vdW-DF2's tests of this slab with Cl, CO and an adatom, a finer k-mesh than the energies' moved an energy of adsorption by up to 0.01 eV (0.6%), a wider cell (where the site was the same) by 0.007 eV (0.4%), and more held layers by 0.02 eV (1.1%), where the percentages are of those energies' mean size.", "method": "Plane-wave PAW DFT. rev-vdW-DF2 made the structures and vibrations, from starts that learned potentials proposed, and r²SCAN+rVV10, optB88-vdW and RPBE are single points on those structures. optB88-vdW is close kin to rev-vdW-DF2, so their agreement shows little, and RPBE has no dispersion, so it binds large fragments too weakly. A star marks what is adsorbed. Each fragment is alone in its cell on a clean face, where a film that grows is crowded and rough. Energies are electronic, with no zero-point energy unless they say so. The slab is Rh80, with its lowest 48 atoms held, in a cell of 1.16 nm² by 22.5 Å, with a dipole correction. Its k-mesh is 2×2 shifted for structures and 3×3 for energies, which are extrapolated from a Gaussian smearing of 0.2 eV. Each energy had a search for lower electronic states. rev-vdW-DF2's also tested for a magnet, and the other methods have spin only where it found one. Free molecules and solids were relaxed in rev-vdW-DF2 too, in cells and meshes of their own, and each method has one cutoff for them and the slab. Atoms count as bonded within 1.22 times the sum of their covalent radii plus 0.1 Å, and hollows of different stacking aren't told apart. Wavenumbers are with the slab held still, so by the reduced mass the stretch of a bond to one of its atoms is too low, by up to about half where that atom is much the lighter.", "search": "The learned potential PET-MAD relaxed 112 starts, which were made by docking it at random sites. It then tried 96 changes to the lowest. Another learned potential relaxed 144 more starts. DFT relaxed 4 of the proposed structures.", "known_errors": ["Against 9 binding energies of H, O and small molecules on Ru, Rh and Ir, derived from measurements, the mean absolute error was 0.33 eV (29% of the mean size) in rev-vdW-DF2, 0.49 (43%) in r²SCAN+rVV10, 0.33 (29%) in optB88-vdW and 0.29 (25%) in RPBE. In rev-vdW-DF2, all of them were too strong. RPBE's error is mostly that of NH₃ and two alkanes, which it binds too weakly or not at all. In rev-vdW-DF2, 7 differences between them of over 0.2 eV (0.61 on average) were 25% off, and 100% had the right sign. So rev-vdW-DF2 missed our pass mark (0.2 eV and 25%, with differences under 50% off and 85% right in sign). Trends between faces are barely tested. No measured case had a halogen, a precursor or a large ligand, or was on Mo or a compound.", "A random 75 early fragments were searched again, about three times as hard and from another seed. In rev-vdW-DF2 that found a state over 0.1 eV lower (3% of a mean formation energy) in 6 of them, by at most 0.8 eV. The larger ones among them had had about 50 to 65 starts on PET-MAD, where later ones have 112."], "first_starts_that_became_something_else_on_PET-MAD": {"CHC(O)CHCC* + H*": 1, "cyclo[C(O)CH2CCCH]*": 1, "CH2C(O)CCC* + H*": 1}, "formation_energy_eV": {"reaction": "5 CH4(g) + H2O(g) → CH2C(O)CHCC* + 9.5 H2(g)", "rev-vdW-DF2": 4.86, "r²SCAN+rVV10": 5.25, "optB88-vdW": 4.92, "RPBE": 7.0, "range": "2.14 eV, 39% of their mean size (0.39 eV without RPBE)", "signs": "agree"}, "in_rev-vdW-DF2": {"bonded": "C to 4 Rh; C to 2 Rh; C to 1 Rh (×3); O to 1 Rh", "bonds_to_the_slab_Å": {"C1–Rh(s)": [1.98, 1.99, 2.4, 2.46], "C2–Rh(s)": [2.02, 2.13], "C3–Rh(s)": [2.19], "C5–Rh(s)": [2.3], "C6–Rh(s)": [2.15], "O9–Rh(s)": [2.02]}, "own_bonds_Å": {"C1–C2": 1.38, "C2–C3": 1.42, "C3–H4": 1.1, "C3–C5": 1.49, "C5–C6": 1.43, "C6–H7": 1.09, "C6–H8": 1.09, "C5–O9": 1.32}, "bader_charge_e": -0.86, "bader_charges_e": {"C1": -0.28, "C2": -0.23, "C3": -0.04, "H4": 0.08, "C5": 0.63, "C6": -0.11, "H7": 0.05, "H8": 0.06, "O9": -1.01}, "work_function_eV": {"clean": 5.37, "with_it": 5.07}, "d_band_centre_of_the_bonded_atoms_when_clean_eV": -1.69, "largest_move_of_a_slab_atom_Å": 0.15, "wavenumbers_cm-1": "114 124 218 283 343 371 372 406 440 463 500 594 617 712 779 852 894 951 1022 1176 1261 1313 1413 1439 3010 3026 3097", "poses_and_their_eV_above_it_on_the_structures_mesh": [["C to 4 Rh; C to 2 Rh; C to 1 Rh (×3); O to 1 Rh", 0.0], ["C to 2 Rh (×2); C to 1 Rh (×3); O to 2 Rh", 0.06], ["C to 4 Rh; C to 2 Rh; C to 1 Rh (×3); O to 1 Rh", 0.15], ["C to 3 Rh; C to 2 Rh; C to 1 Rh (×3); O to 2 Rh", 0.28]], "structure_Å": "C1 0.00 0.00 1.09; C2 -1.31 0.06 1.53; C3 -2.29 -0.80 2.10; H4 -1.99 -1.59 2.80; C5 -3.72 -0.43 2.09; C6 -4.72 -1.44 2.26; H7 -4.42 -2.41 2.67; H8 -5.72 -1.10 2.54; O9 -4.06 0.85 2.02; Rh(s) 1.06 1.34 0.09; Rh(s) 1.04 -1.38 0.10; Rh(s) -1.65 1.39 0.06; Rh(s) -1.70 -1.47 0.10; Rh(s) -4.40 -1.44 0.13; Rh(s) -4.35 1.35 0.09"}, "run_times": ["a search for a fragment's poses with the learned potential PET-MAD (89 atoms): 650 s on 16 vCPUs (AMD EPYC).", "relaxations with a learned potential, and not DFT (89 atoms): 18 s on one shared H100.", "rev-vdW-DF2 relaxation of a slab, 5 runs (80 to 89 atoms): 67 to 316 s each on 16 vCPUs (AMD EPYC, Intel Xeon).", "rev-vdW-DF2 single point on a slab, with a search for lower electronic states, 4 runs (80 to 89 atoms): 26 to 537 s each on 16 vCPUs (AMD EPYC).", "r²SCAN+rVV10 single point on a slab, with a search for lower electronic states, 2 runs (80 to 89 atoms): 297 to 309 s each on 16 vCPUs (Intel Xeon).", "optB88-vdW single point on a slab, with a search for lower electronic states, 2 runs (80 to 89 atoms): 55 to 98 s each on 16 vCPUs (AMD EPYC, Intel Xeon).", "RPBE single point on a slab, with a search for lower electronic states, 2 runs (80 to 89 atoms): 41 to 59 s each on 16 vCPUs (AMD EPYC, Intel Xeon).", "rev-vdW-DF2 force constants of an adsorbate by finite differences in the DFT code, 2 runs (89 atoms): 565 to 1,646 s each on 16 vCPUs (AMD EPYC, Intel Xeon)."]}